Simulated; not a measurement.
{"formula": "CaV2O4", "space_group": "P2_1/c", "property": "barrier to an ion's migration", "of": {"ion": "Ca", "charge": 2, "mechanism": "vacancy", "path": "the easiest"}, "method": {"name": "HSE06 in a supercell, on paths from nudged elastic bands in the learned potential PET-OMat", "program": "The DFT code, with UPET 0.3.1 and ASE 3.30 for the paths", "known_error": "In our tests on 21 barriers of charged defects in insulators, nearly all of them vacancies, HSE06 missed the measured one by 0.16 eV on average and was too low in 17, where r²SCAN missed by 0.13 eV; none of those tests was on a magnet."}, "notes": ["The barrier is the least energy, above the lowest form of one isolated vacancy, at which the hops that were found join into an endless path. The energy to make the vacancy, its binding to other defects, and zero-point motion are left out.", "The potential's own figures and the size corrections come from structures that the learned potential PET-OMat relaxed and DFT didn't. The potential was trained on PBE, and has no notion of charge.", "Each energy has its own size correction, for the strain between the defect and its periodic copies, which the potential finds in a cell of 224 atoms. By a sum over point charges, the charge's interaction with its copies makes the barrier too high by about 0.5 eV divided by the static permittivity, which wasn't calculated.", "HSE06 samples the supercell's whole zone with one special k-point.", "Fixed settings of the search for hops, unless a run says otherwise: BFGS relaxes the defect's forms to 0.015 eV/Å or for 150 steps, whichever comes first. Each hop is first relaxed halfway along, in up to 5 of the roomiest ways past the atoms in between. Only hops that may bear on a barrier, and a few more, get a band, by one of those ways. Another way gets one only if its middle lies below that band's top, so a lower way can be missed. A band starts with 5 to 9 images between its ends, and has springs of 1 eV/Å² and the improved tangent. FIRE moves it to 0.3 eV/Å or for 25 steps, and then, with its top image climbing and looser limits for the others, to 0.04 eV/Å or for 80 steps. A band that passes a resting place is split there. A top image that hasn't settled is then moved on its own, by BFGS. A hop is given up if its ends relax to other places, if over 0.12 eV/Å is left on its top image, or if an atom jumps over 2.2 Å between images. In a larger cell BFGS relaxes each form and saddle to 0.01 eV/Å or for 110 steps, with a saddle kept from moving along its unstable mode, or along its band if none is found. It counts as lost there if its fastest atom's distance to one of its 4 nearest neighbours changes by over 0.3 Å. Any band still running 120 minutes into the search is stopped, and so is any relaxation at 180 minutes.", "Fixed settings of the denser bands in PET-OMat: up to 12 hops that still have no saddle, and may decide the easiest path or the barrier that was asked for, get such bands from two starts, and keep the lower. Those have 7 to 35 images between their ends, whatever number the run has set, and springs of 5 eV/Å². FIRE moves them whole for up to 250 steps, and only then do their top images climb, by BFGS. They are given up 220 minutes into the search, and in this potential the search's other two limits on time are 180 minutes longer than usual.", "Fixed settings of DFT's correction of a hop: it takes up to 10 quasi-Newton steps, which start from the potential's force constants and move no atom over 0.2 Å. They end once the next is predicted to change the energy by under 0.02 eV, or 0.06 after the last that is allowed, and that change is added. A saddle whose first forces reach 0.15 eV/Å (rms) is also tested by a step off it, if any step is left. HSE06 takes its own such steps after the semilocal functional's, from that one's geometry and force constants wherever it has settled the cell.", "The remaining notes are on the crystal's structure and ground state.", "In our tests on oxides, the gap in r²SCAN with a U missed measured ones by 0.5 eV on average, and was about as often too wide as too narrow.", "r²SCAN+U can choose the wrong magnetic order, or give one to a crystal that really has none.", "With a U, an order of the d orbitals can distort a crystal far more than it really does."], "caution": "Some of these results are doubtful; see the notes after them.", "structure": {"cell": {"a": 3.022, "b": 10.664, "c": 9.205, "beta": 90.95}, "sites": [["Ca", "4e", 0.2388, 0.154, 0.2455], ["V", "4e", 0.2512, 0.1124, 0.5673], ["V", "4e", 0.2543, 0.6042, 0.5803], ["O", "4e", 0.223, 0.2185, 0.9788], ["O", "4e", 0.2495, 0.5722, 0.0807], ["O", "4e", 0.2604, 0.5254, 0.3821], ["O", "4e", 0.2699, 0.6632, 0.7897]], "relaxed_in": "r²SCAN+U (U = 1 eV on V)", "starting_structure": "a measured one from the Crystallography Open Database"}, "values": {"barrier_eV": 0.85, "path_crosses_the_crystal": "along a", "hops_calculated_in_DFT": [{"between": "two Ca sites", "length_Å": 3.02, "direction": "along a", "saddle_above_the_lowest_form_eV": 0.85}], "neighbours_of_the_moving_ion": {"at_the_limiting_saddle": "3 O at 2.12 to 2.18 Å, 4 more O at 2.83 to 2.95 Å and 6 V at 3.01 to 3.42 Å", "nearest_other_atom_there": "V at 3.55 Å", "nearest_O_there_had_they_not_moved": "1.79 to 1.96 Å", "nearest_O_when_it_is_on_its_lattice_site": "8 at 2.34 to 2.55 Å"}, "size_correction_in_the_barrier_eV": -0.01, "by_the_learned_potential_alone": {"barrier_eV": 1.04, "energies_along_the_limiting_hop_without_size_correction_eV": [0.0, 0.31, 0.82, 1.05, 0.81, 0.3, 0.0], "limiting_hop_bows_by_Å": 0.2}}, "ground_state": {"method": "r²SCAN+U", "program": "dft", "energy_above_hull_meV_per_atom": 0, "magnetic_order": "antiferromagnetic"}, "notes_on_the_results": {"notes": ["The supercell has 112 atoms and repeats every 10.9 Å, with the crystal's lattice held. The vacancy is made by removing Ca²⁺, against a uniform background charge, so no polaron goes with it. The lattice is r²SCAN+U's, and HSE06's own could give another barrier. The potential has no notion of charge, so its own energies may be those of another charge.", "For comparison, r²SCAN+U by the DFT code puts the limiting saddle 0.95 eV above the same form of the vacancy, with the same correction for the cell's size, where HSE06 has 0.85.", "The supercell's net moment is 0.0 μB with the vacancy at rest, and 0.0 at the saddle. Each was started from one pattern of spins, and other states of the spins or orbitals, which weren't searched, could shift the barrier.", "On the vacancy as r²SCAN+U had relaxed it, HSE06 found forces of 0.17 eV/Å (rms), and took 2 steps, which moved atoms by up to 0.06 Å. On the saddle as r²SCAN+U had relaxed it, HSE06 found forces of 0.16 eV/Å (rms), and took 2 steps, which moved atoms by up to 0.09 Å.", "To the potential this lattice is squeezed, with a mean pressure of 8.7 GPa, which can shift its own values. PET-OMat learned the oxides and fluorides of V with a Hubbard U. PET-OMat takes no spins as input, and learned mostly from parallel ones.", "In the supercell the potential has 1.05 eV for the saddle that limits its own easiest path, and on the same structures, with no atom moved, a second potential, MACE-MPA-0, has 0.85 eV.", "The search follows a limited number of forms and hops, and can miss a lower path. Of 10 candidate hops, 1 was followed to a saddle.", "The remaining notes are on the crystal's structure and ground state.", "The crystal's relaxation began in space group Pnma with 28 atoms in the primitive cell, and didn't keep that symmetry."]}, "run_times": {"this_property": ["HSE06 single point, 9 runs (spin-polarised): from 66 s (56 atoms, 4 k-points) to 6.2 min (111 atoms, 1 k-point, charged cell) on 16 vCPUs (AMD EPYC), summing to 39 min.", "r²SCAN+U single point (56 atoms, 4 k-points, spin-polarised): 24 s on 4 vCPUs (AMD EPYC).", "The learned potential PET-OMat, relaxations and nudged elastic bands for a vacancy's hops, then single points of the smaller cell in MACE-MPA-0 (111 atoms, at least 1 path, minima and saddles relaxed again with 223 atoms): 1.9 min on 16 vCPUs (AMD EPYC).", "The learned potential PET-OMat, finite-difference Hessian to precondition DFT's steps, 2 runs (111 atoms): 2.0 min each on 4 vCPUs (AMD EPYC).", "r²SCAN+U single point, 9 runs (111 atoms, 1 k-point, spin-polarised, charged cell): 43 to 57 s each on 16 vCPUs (AMD EPYC), summing to 7.6 min.", "Together these used 13 vCPU-hours."]}}